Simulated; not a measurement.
{"formula": "ZrSe", "space_group": "P6_3/mmc", "property": "electric field gradients and quadrupole couplings", "method": {"name": "r²SCAN", "program": "dft", "known_error": "In our tests on 74 crystals, 83 quadrupole couplings of various elements lay typically 10% from the measured ones, and within 25% four times in five, though small ones can be far off."}, "notes": ["The gradients are for atoms at rest. Vzz is the tensor's principal value of largest size. A coupling is the size of eQVzz/h, for the isotope's tabulated quadrupole moment Q (Stone, IAEA, INDC(NDS)-0833, 2021)."], "caution": "Some of these results are doubtful; see the notes after them.", "values": {"sites": {"Zr": {"Vzz_1e21_V_per_m2": -0.44, "asymmetry": 0.0, "Vzz_axis": "along c", "isotope": "91Zr", "quadrupole_coupling_size_MHz": 1.87, "highest_NQR_line_MHz": 0.56}, "Se": {"Vzz_1e21_V_per_m2": 7.28, "asymmetry": 0.0}}}, "structure": {"cell": {"a": 3.523, "c": 7.431}, "sites": [["Zr", "2a", 0, 0, 0], ["Se", "2c", "1/3", "2/3", 0.25]], "relaxed_in": "r²SCAN", "starting_structure": "a calculated one from the Alexandria database"}, "ground_state": {"method": "r²SCAN", "program": "dft", "energy_above_hull_meV_per_atom": 104, "magnetic_order": "none"}, "notes_on_the_results": {"notes": ["At Zr, a coarser mesh of k-points changes the gradient by 5%.", "At Se, a coarser mesh of k-points may change the gradient by up to a quarter, or by 0.04 × 10²¹ V/m² where it is small.", "The remaining notes are on the crystal's structure and ground state.", "The crystal lies 104 meV per atom above another structure of this formula, one from the Materials Project in space group P-6m2."]}, "run_times": {"this_property": ["r²SCAN single point with electric field gradients (4 atoms, 15,360 k-points): 12 s on 16 vCPUs (AMD EPYC).", "r²SCAN single point with electric field gradients (4 atoms, 5,819 k-points): 19 s on 4 vCPUs (AMD EPYC).", "Together these used 4.5 vCPU-minutes."]}}